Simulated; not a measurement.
{"formula": "YBiMg2O6", "space_group": "R3", "property": "band gap", "method": {"name": "HSE06, without phonons or spin–orbit coupling, but for the values that name the coupling", "program": "dft", "known_error": "In our tests on 150 semiconductors to which it gave 1 to 4 eV, HSE06 missed the measured gap by 0.3 eV on average, and was up to about 1 eV too narrow in ionic ones."}, "notes": ["HSE06's band edges were sought on its k-mesh, at points where the ground state's bands lie at or near their edges, and where its own levels pointed to a narrower gap. So a place that symmetry doesn't fix is usually taken from those bands, and is only rough.", "The change that spin–orbit coupling makes to the gap is from HSE06 made self-consistent with it.", "Coordinates of k are in the reciprocal axes of the conventional cell."], "structure": {"cell": {"a": 5.406, "c": 14.452}, "sites": [["Y", "3a", 0, 0, 0], ["Bi", "3a", 0, 0, 0.4885], ["Mg", "3a", 0, 0, 0.2814], ["Mg", "3a", 0, 0, 0.7844], ["O", "9b", 0.0056, 0.3105, 0.884], ["O", "9b", 0.028, 0.635, 0.0545]], "relaxed_in": "r²SCAN", "starting_structure": "a calculated one from the Alexandria database"}, "values": {"band_gap_eV": 3.4, "gap_type": "indirect", "valence_top_at": "near k = (0.39, 0.17, 0.56)", "conduction_bottom_at": "Γ", "least_direct_gap_eV": 3.51, "least_direct_gap_at": "Γ", "band_gap_with_spin_orbit_eV": 3.43, "least_direct_gap_with_spin_orbit_eV": 3.53}, "ground_state": {"method": "r²SCAN", "program": "dft", "energy_above_hull_meV_per_atom": 25, "band_gap_eV": 2.36, "band_gap_with_spin_orbit_eV": 2.38, "magnetic_order": "none"}, "run_times": {"this_property": ["HSE06 single point with band energies, 2 runs (10 atoms): 18 s (3×3×3 k-mesh, bands at 1 k-point) and 25 s (98 k-points, bands at 3 k-points) on 16 vCPUs (AMD EPYC).", "HSE06+SOC single point with band energies (10 atoms, 3×3×3 k-mesh, bands at 1 k-point): 58 s on 16 vCPUs (AMD EPYC).", "Together these used 27 vCPU-minutes."]}}